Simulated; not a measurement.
{"subject": "A step of wet etching: the Si–Si bond of SiF₃–Si(GeH₃)₃, attacked in water by HO₂⁻, as an oxidant, with 3 further water molecules", "context": "The cluster is a free molecule that stands for one site of SiGe, with no lattice to hold it. The etchant is met in the SC-1 clean. Clusters and etchants are crossed systematically, so this needn't be a workable etch, and one step's rate isn't a film's etch rate.", "cluster_smiles": "F[Si:1](F)(F)[Si:2]([GeH3])([GeH3])[GeH3]", "etchant_smiles": "[O-:3][OH:4]", "numbered_atoms": "1 is the centre, 2 leaves it, and 3 or an atom like it attacks, and parts from 4. Protons on N, O, S and halogens are free to move, so the names are of the starting forms.", "total_charge": -1, "method": {"search": "A learned potential (OrbMol-v2), with a correction for the solvent that we fitted to DFT, searched at random for the complexes, intermediates and saddles, with protons passing directly or by way of the other molecules. It kept only paths on which the named etchant breaks the named bond, though a water may bind the centre too, and which leave the cluster's other bonds whole. So an attack by another of the molecules, on another bond or on a capping group may be faster. Most of that search ran on a quicker network that we taught to copy the potential, which then refined the lowest. All structures are closed shells, so no path by way of radicals, or of the solid's own electrons and holes, was searched.", "structures_and_vibrations": "B3LYP-D4 in PySCF, in a C-PCM continuum of water with SMD's radii (but at least 2 Å for metals), then converged the lowest candidates, followed each saddle downhill to both its ends by relaxations in short steps, and gave the vibrations, by differences of its forces. Its basis is def2-SVP on H to F, and def2-TZVP on heavier atoms without the main groups' f functions, with diffuse functions on N, chalcogens and halogens. Every structure, vibration and energy here is from DFT or beyond. ", "energies": "Final energies are single points by PySCF, in the def2-TZVPD basis with density fitting, in SMD's continuum of water at 25 °C, with SMD18's radii for Br and I and at least 2 Å for each metal. Elements past Kr have def2's scalar-relativistic core potentials, and there is no other relativity, no spin–orbit coupling and no counterpoise correction. The second continuum is C-PCM, with 1.2 times the van der Waals radii (1.32 Å for H, and at least 2.4 Å for metals) and no surface tensions. The values in a vacuum are on the same structures. There most ions with two or more negative charges don't bind their last electrons, which only the basis holds in. CCSD(T) is a composite estimate of its basis limit in a vacuum, with ωB97M-V's solvation energy added: Hartree–Fock in quadruple zeta, MP2's correlation extrapolated from triple and quadruple zeta (both by PySCF), and Psi4's DLPNO-CCSD(T) less its local MP2 in triple zeta, with its normal cut-offs, but for a tight one on pairs and looser ones on triples. The bases are jun-cc-pV(n+d)Z for H, B to F and Al to Cl, cc-pwCVnZ for the d block, and aug-cc-pwCVnZ less its highest diffuse shell for the heavier p block, with core potentials from Cu on. The d block's outer cores and the heavier p block's d shells are correlated, and other cores are frozen. On 14 small reactions of ours, the local approximation was 0.014 eV (0.6% of their mean size) from canonical CCSD(T) on average, and at most 0.04 eV (3%), and bound every complex a little too weakly.", "charges_and_bond_orders": "Charges, Wiberg's bond orders (both in intrinsic atomic orbitals) and frontier levels are ωB97M-V's in SMD. Atoms are numbered by their lines in that point's own structure, and angles are in degrees.", "free_energies": "A free energy adds to each method's energy the zero-point and thermal terms of a rigid rotor and harmonic oscillator, with Grimme's free-rotor entropy for soft modes, at 1 mol/L. Each state is the lowest arrangement that was found for it, with no symmetry number or entropy of conformers, so values are for one bond. Changes of conformer and of hydrogen bonds, the moves of protons away from an intermediate's centre or within the reactants' and products' complexes, and a metal's uptake of water are all taken to be fast.", "barriers_and_rates": "The barrier is the largest rise in free energy along the path, from the separate reactants, their complex, or any intermediate that is reached before that rise's top. B3LYP-D4, with estimated thermal terms, judges which minima off the path are so reached. But where such a minimum seemed deep enough to raise the barrier, and its way in lay within about 30 kJ/mol of that top, ωB97M-V at 25 °C settles it for all methods. Every method's barrier is along the path that is lowest by ωB97M-V, which needn't be its own lowest. Rates are Eyring's, with no tunnelling or recrossing. The continuum is that of pure water at 25 °C at every temperature, which is a rough stand-in for a hot or concentrated bath, and its own entropy is counted in the energy. Bringing molecules together costs a gas's entropy here, so a barrier from the separate reactants probably grows too fast with temperature, by roughly 15 kJ/mol in 100 K, and these rates give no reliable activation energy."}, "known_errors": "These calculations missed their check against measurements, in every method. On 31 measured rates of molecules in water, ωB97M-V's barriers are 13 kJ/mol (17%) off on average, which is over a hundredfold in rate. It orders 49 of 53 clearly different pairs of molecules' rates rightly, but its differences are about as far off as the measured ones are large. Against 19 etch rates of Si, Ge and their compounds, each taken as one site's barrier, it's 27 kJ/mol (30%) off, and orders only 16 of 21 clear pairs rightly, so it doesn't predict selectivities. Its 22 activation energies are 30 kJ/mol (51%) too low on average. No molecule tested an oxidation, fluoride's attack on Si, or any bond of Si or Ge but Si–O, and nothing tested HfO₂, ZrO₂, a low-k film or any III–V compound but AlN. For Si–Si and Si–H bonds, ωB97M-V's barriers are 4 kJ/mol (5%) off on average against five etch rates of silicon, in baths with no oxidant. In our oxidations by peroxides, ωB97M-V is on average 14 kJ/mol (about 12% of the barrier) above CCSD(T) at 100 highest saddles whose O–O is over 1.7 Å, by up to 49, but on average level with it at 292 shorter ones. So a barrier with a long O–O is probably too high, and its choice between two mechanisms with unlike O–O lengths is unreliable. The products' complex is the lowest oxidised form that was found, which may lie further steps beyond the last saddle. In our own tests, three new searches in place of the one, with an earlier and less thorough way of following them up, moved 102 barriers by 4 kJ/mol (6%) on average, 13 of them by over 10, and by at most 26. Converging and vibrating the structures again in a triple-zeta basis on every atom moved 21 smaller cases' barriers by 1.2 kJ/mol (1.4%) on average, and by at most 4. The forces leave out the grid's response. Adding it, on a finer grid, moved 34 structures' free energies by 0.3 kJ/mol on average (0.4% of a typical barrier), and by at most 3.", "separate_reactants": {"about": "The zero of every level is the cluster alone at 1 mol/L, and the etchant together with its waters at 1 mol/L, each in the continuum. The etchant's waters are arranged as in a further search, for forms with fewer hydrogen bonds, whose softer vibrations lower the free energy. ", "cluster": {"centre": "Si2", "centre's_charge": 1.71, "centre's_neighbours": [{"atoms": "Si2–Si5", "group": "Si(Ge)(Ge)(Ge), which leaves", "length_ang": 2.312, "bond_order": 0.93, "charge": -0.16}, {"atoms": "Si2–F1", "group": "F", "length_ang": 1.608, "bond_order": 0.64, "charge": -0.58, "hydrogen_bonds_accepted": 0, "angle_from_the_leaving_atom": 114}, {"atoms": "Si2–F3", "group": "F", "length_ang": 1.608, "bond_order": 0.65, "charge": -0.58, "hydrogen_bonds_accepted": 0, "angle_from_the_leaving_atom": 114}, {"atoms": "Si2–F4", "group": "F", "length_ang": 1.608, "bond_order": 0.65, "charge": -0.58, "hydrogen_bonds_accepted": 0, "angle_from_the_leaving_atom": 114}], "highest_filled_eV": -9.735, "lowest_empty_eV": 0.892, "imaginary_modes_counted_as_real_per_cm": ["30i"]}, "etchant_with_its_waters": {"molecules": "HO₂⁻ + 3 H₂O", "highest_filled_eV": -8.871, "imaginary_modes_counted_as_real_per_cm": ["54i"]}}, "mechanism": "oxidation in several steps", "lowest_path_found": [{"point": "the reactants' complex", "molecules": "Ge₃Si₂H₉F₃ + HO₂⁻ + 3 H₂O", "free_energy_at_25_C_kJ_per_mol": {"ωB97M-V": 30.1, "PBE0-D3(BJ)": 36.8, "r²SCAN-D4": 30.9, "LC-ωPBE-D3(BJ)": 36.2, "ωB97M-V in C-PCM": 33.3}, "energy_without_thermal_terms_by_ωB97M-V_kJ_per_mol": -33.9, "centre": "Si2", "centre's_charge": 1.68, "centre's_neighbours": [{"atoms": "Si2–Si5", "group": "Si(Ge)(Ge)(Ge), which leaves", "length_ang": 2.323, "bond_order": 0.92, "charge": -0.13}, {"atoms": "Si2–F1", "group": "F", "length_ang": 1.629, "bond_order": 0.6, "charge": -0.59, "hydrogen_bonds_accepted": 0, "angle_from_the_leaving_atom": 106}, {"atoms": "Si2–F3", "group": "F", "length_ang": 1.613, "bond_order": 0.63, "charge": -0.57, "hydrogen_bonds_accepted": 0, "angle_from_the_leaving_atom": 119}, {"atoms": "Si2–F4", "group": "F", "length_ang": 1.607, "bond_order": 0.64, "charge": -0.57, "hydrogen_bonds_accepted": 0, "angle_from_the_leaving_atom": 120}], "imaginary_modes_counted_as_real_per_cm": ["10i"]}, {"point": "held point 1", "what": "No lower saddle was found for this part, in which Si2–O9 forms. In its place this is the structure relaxed with Si2–O9 held apart, from which DFT falls to the bonded side when it's let go.", "force_left_on_that_bond_eV_per_ang": 0.09, "free_energy_at_25_C_kJ_per_mol": {"ωB97M-V": 41.0, "PBE0-D3(BJ)": 44.7, "r²SCAN-D4": 39.1, "LC-ωPBE-D3(BJ)": 46.3, "ωB97M-V in C-PCM": 42.5}, "energy_without_thermal_terms_by_ωB97M-V_kJ_per_mol": -29.9, "centre": "Si2", "centre's_charge": 1.71, "centre's_neighbours": [{"atoms": "Si2–Si5", "group": "Si(Ge)(Ge)(Ge), which leaves", "length_ang": 2.318, "bond_order": 0.93, "charge": -0.15}, {"atoms": "Si2–F1", "group": "F", "length_ang": 1.606, "bond_order": 0.65, "charge": -0.57, "hydrogen_bonds_accepted": 0, "angle_from_the_leaving_atom": 115}, {"atoms": "Si2–F3", "group": "F", "length_ang": 1.609, "bond_order": 0.64, "charge": -0.58, "hydrogen_bonds_accepted": 0, "angle_from_the_leaving_atom": 114}, {"atoms": "Si2–F4", "group": "F", "length_ang": 1.61, "bond_order": 0.64, "charge": -0.57, "hydrogen_bonds_accepted": 0, "angle_from_the_leaving_atom": 114}, {"atoms": "Si2–O9", "group": "O(O)", "length_ang": 3.767, "bond_order": 0, "charge": -0.58, "hydrogen_bonds_accepted": 2, "angle_from_the_leaving_atom": 65}]}, {"point": "intermediate 1", "what": "an adduct", "molecules": "Ge₃Si₂H₁₀O₂F₃⁻ + 3 H₂O", "free_energy_at_25_C_kJ_per_mol": {"ωB97M-V": -41.8, "PBE0-D3(BJ)": -35.8, "r²SCAN-D4": -45.3, "LC-ωPBE-D3(BJ)": -34.1, "ωB97M-V in C-PCM": -51.7}, "energy_without_thermal_terms_by_ωB97M-V_kJ_per_mol": -123.3, "centre": "Si2", "centre's_charge": 1.69, "centre's_neighbours": [{"atoms": "Si2–Si5", "group": "Si(Ge)(Ge)(Ge), which leaves", "length_ang": 2.366, "bond_order": 0.82, "charge": -0.14}, {"atoms": "Si2–F1", "group": "F", "length_ang": 1.708, "bond_order": 0.5, "charge": -0.64, "hydrogen_bonds_accepted": 0, "angle_from_the_leaving_atom": 89}, {"atoms": "Si2–F3", "group": "F", "length_ang": 1.644, "bond_order": 0.59, "charge": -0.6, "hydrogen_bonds_accepted": 0, "angle_from_the_leaving_atom": 125}, {"atoms": "Si2–F4", "group": "F", "length_ang": 1.648, "bond_order": 0.59, "charge": -0.61, "hydrogen_bonds_accepted": 0, "angle_from_the_leaving_atom": 126}, {"atoms": "Si2–O9", "group": "O(O)", "length_ang": 1.767, "bond_order": 0.55, "charge": -0.56, "hydrogen_bonds_accepted": 1, "angle_from_the_leaving_atom": 85}]}, {"point": "saddle 1", "what": "Between the two ends of its descents, Si5–O9 forms, Si2–Si5 breaks, O9–O10 breaks and H29 moves from O13 to O10.", "unstable_mode_per_cm": "418i", "that_mode_mostly_changes": ["O9–O10", "Si5–O9"], "free_energy_at_25_C_kJ_per_mol": {"ωB97M-V": -3.5, "PBE0-D3(BJ)": -14.0, "r²SCAN-D4": -48.9, "LC-ωPBE-D3(BJ)": 23.1, "ωB97M-V in C-PCM": -14.0}, "energy_without_thermal_terms_by_ωB97M-V_kJ_per_mol": -81.4, "centre": "Si2", "centre's_charge": 1.82, "centre's_neighbours": [{"atoms": "Si2–Si5", "group": "Si(Ge)(Ge)(Ge), which leaves", "length_ang": 2.478, "bond_order": 0.58, "charge": -0.08}, {"atoms": "Si2–F1", "group": "F", "length_ang": 1.651, "bond_order": 0.57, "charge": -0.61, "hydrogen_bonds_accepted": 0, "angle_from_the_leaving_atom": 168}, {"atoms": "Si2–F3", "group": "F", "length_ang": 1.639, "bond_order": 0.58, "charge": -0.6, "hydrogen_bonds_accepted": 0, "angle_from_the_leaving_atom": 94}, {"atoms": "Si2–F4", "group": "F", "length_ang": 1.642, "bond_order": 0.57, "charge": -0.6, "hydrogen_bonds_accepted": 0, "angle_from_the_leaving_atom": 92}, {"atoms": "Si2–O9", "group": "O(O)", "length_ang": 1.664, "bond_order": 0.72, "charge": -0.61, "hydrogen_bonds_accepted": 0, "angle_from_the_leaving_atom": 71}], "other_changing_bonds": [{"atoms": "Si5–O9", "length_ang": 2.491, "bond_order": 0.18}, {"atoms": "O9–O10", "length_ang": 1.665, "bond_order": 0.75}]}, {"point": "the products' complex", "molecules": "Ge₃Si₂H₁₀O₂F₃⁻ + 3 H₂O", "free_energy_at_25_C_kJ_per_mol": {"ωB97M-V": -564.9, "PBE0-D3(BJ)": -533.0, "r²SCAN-D4": -551.4, "LC-ωPBE-D3(BJ)": -552.7, "ωB97M-V in C-PCM": -570.7}, "energy_without_thermal_terms_by_ωB97M-V_kJ_per_mol": -653.3, "centre": "Si2", "centre's_charge": 1.99, "centre's_neighbours": [{"atoms": "Si2–Si5", "group": "Si(Ge)(Ge)(Ge)(O), which leaves", "length_ang": 3.078, "bond_order": 0, "charge": 0.64}, {"atoms": "Si2–F1", "group": "F", "length_ang": 1.709, "bond_order": 0.49, "charge": -0.62, "hydrogen_bonds_accepted": 1}, {"atoms": "Si2–F3", "group": "F", "length_ang": 1.716, "bond_order": 0.49, "charge": -0.64, "hydrogen_bonds_accepted": 0}, {"atoms": "Si2–F4", "group": "F", "length_ang": 1.641, "bond_order": 0.59, "charge": -0.6, "hydrogen_bonds_accepted": 0}, {"atoms": "Si2–O10", "group": "O(Si)", "length_ang": 1.654, "bond_order": 0.69, "charge": -1.0, "hydrogen_bonds_accepted": 0}, {"atoms": "Si2–O12", "group": "OH", "length_ang": 1.677, "bond_order": 0.68, "charge": -0.89, "hydrogen_bonds_accepted": 1}]}], "barrier": {"at_25_C_kJ_per_mol": {"ωB97M-V": 41.0, "PBE0-D3(BJ)": 44.7, "r²SCAN-D4": 39.1, "LC-ωPBE-D3(BJ)": 57.3, "ωB97M-V in C-PCM": 42.5}, "range_over_the_methods_kJ_per_mol": 18.2, "that_range_as_percent_of_ωB97M-V's_barrier": 44, "by_ωB97M-V_it_runs": "from the separate reactants to held point 1", "its_parts_by_ωB97M-V_kJ_per_mol": {"energy_in_a_vacuum": -66.8, "the_continuum": 36.9, "zero_point_energy": 9.6, "thermal_enthalpy": -3.3, "minus_T_times_entropy": 64.6}, "the_same_rise_by_the_structures'_B3LYP-D4_kJ_per_mol": 47.7}, "rates": [{"celsius": 25, "barrier_by_ωB97M-V_kJ_per_mol": 41.0, "log10_of_the_rate_per_second_with_1_mol_per_L_of_etchant": {"ωB97M-V": 5.6, "PBE0-D3(BJ)": 5.0, "r²SCAN-D4": 5.9, "LC-ωPBE-D3(BJ)": 2.8, "ωB97M-V in C-PCM": 5.4}, "log10_of_the_dilute_rate_constant_from_the_separate_reactants_by_ωB97M-V_L_per_mol_s": 5.6}, {"celsius": 80, "barrier_by_ωB97M-V_kJ_per_mol": 52.3, "log10_of_the_rate_per_second_with_1_mol_per_L_of_etchant": {"ωB97M-V": 5.1, "PBE0-D3(BJ)": 4.6, "r²SCAN-D4": 5.4, "LC-ωPBE-D3(BJ)": 4.3, "ωB97M-V in C-PCM": 4.9}}], "another_path": {"mechanism": "oxidation in several steps", "points": ["the reactants' complex", {"point": "held point 2", "what": "No lower saddle was found for this part, in which Si2–O13 forms and H29 moves from O13 to O9. In its place this is the structure relaxed with Si2–O13 held apart, from which DFT falls to the bonded side when it's let go.", "force_left_on_that_bond_eV_per_ang": 0.07, "free_energy_at_25_C_kJ_per_mol": {"ωB97M-V": 41.5, "PBE0-D3(BJ)": 45.5, "r²SCAN-D4": 40.6, "LC-ωPBE-D3(BJ)": 46.1, "ωB97M-V in C-PCM": 44.0}, "energy_without_thermal_terms_by_ωB97M-V_kJ_per_mol": -24.4, "centre": "Si2", "centre's_charge": 1.69, "centre's_neighbours": [{"atoms": "Si2–Si5", "group": "Si(Ge)(Ge)(Ge), which leaves", "length_ang": 2.316, "bond_order": 0.93, "charge": -0.14}, {"atoms": "Si2–F1", "group": "F", "length_ang": 1.61, "bond_order": 0.64, "charge": -0.56, "hydrogen_bonds_accepted": 1, "angle_from_the_leaving_atom": 116}, {"atoms": "Si2–F3", "group": "F", "length_ang": 1.607, "bond_order": 0.64, "charge": -0.57, "hydrogen_bonds_accepted": 0, "angle_from_the_leaving_atom": 116}, {"atoms": "Si2–F4", "group": "F", "length_ang": 1.61, "bond_order": 0.64, "charge": -0.58, "hydrogen_bonds_accepted": 0, "angle_from_the_leaving_atom": 113}, {"atoms": "Si2–O13", "group": "OH₂", "length_ang": 3.368, "bond_order": 0, "charge": -0.84, "hydrogen_bonds_accepted": 0, "angle_from_the_leaving_atom": 75}]}, {"point": "intermediate 2", "what": "an adduct", "molecules": "Ge₃Si₂H₁₀OF₃⁻ + H₂O₂ + 2 H₂O", "free_energy_at_25_C_kJ_per_mol": {"ωB97M-V": -45.5, "PBE0-D3(BJ)": -38.0, "r²SCAN-D4": -42.0, "LC-ωPBE-D3(BJ)": -41.9, "ωB97M-V in C-PCM": -52.7}, "energy_without_thermal_terms_by_ωB97M-V_kJ_per_mol": -133.4, "centre": "Si2", "centre's_charge": 1.68, "centre's_neighbours": [{"atoms": "Si2–Si5", "group": "Si(Ge)(Ge)(Ge), which leaves", "length_ang": 2.344, "bond_order": 0.85, "charge": -0.14}, {"atoms": "Si2–F1", "group": "F", "length_ang": 1.742, "bond_order": 0.45, "charge": -0.62, "hydrogen_bonds_accepted": 1, "angle_from_the_leaving_atom": 92}, {"atoms": "Si2–F3", "group": "F", "length_ang": 1.648, "bond_order": 0.59, "charge": -0.6, "hydrogen_bonds_accepted": 0, "angle_from_the_leaving_atom": 122}, {"atoms": "Si2–F4", "group": "F", "length_ang": 1.723, "bond_order": 0.49, "charge": -0.65, "hydrogen_bonds_accepted": 0, "angle_from_the_leaving_atom": 91}, {"atoms": "Si2–O12", "group": "OH", "length_ang": 1.689, "bond_order": 0.67, "charge": -0.85, "hydrogen_bonds_accepted": 2, "angle_from_the_leaving_atom": 122}]}, {"point": "saddle 2", "what": "Between the two ends of its descents, Si2–O9 forms, H27 moves from O9 to O12 and H29 moves from O12 to O13.", "unstable_mode_per_cm": "712i", "that_mode_mostly_changes": ["O9–H27", "O12–H27", "O13–H29", "O12–H29"], "free_energy_at_25_C_kJ_per_mol": {"ωB97M-V": 15.3, "PBE0-D3(BJ)": 20.4, "r²SCAN-D4": 3.6, "LC-ωPBE-D3(BJ)": 19.2, "ωB97M-V in C-PCM": 7.2}, "energy_without_thermal_terms_by_ωB97M-V_kJ_per_mol": -63.5, "centre": "Si2", "centre's_charge": 1.68, "centre's_neighbours": [{"atoms": "Si2–Si5", "group": "Si(Ge)(Ge)(Ge), which leaves", "length_ang": 2.421, "bond_order": 0.73, "charge": -0.14}, {"atoms": "Si2–F1", "group": "F", "length_ang": 1.694, "bond_order": 0.51, "charge": -0.64, "hydrogen_bonds_accepted": 0, "angle_from_the_leaving_atom": 96}, {"atoms": "Si2–F3", "group": "F", "length_ang": 1.717, "bond_order": 0.49, "charge": -0.62, "hydrogen_bonds_accepted": 1, "angle_from_the_leaving_atom": 171}, {"atoms": "Si2–F4", "group": "F", "length_ang": 1.715, "bond_order": 0.5, "charge": -0.64, "hydrogen_bonds_accepted": 0, "angle_from_the_leaving_atom": 89}, {"atoms": "Si2–O9", "group": "O(O)", "length_ang": 1.948, "bond_order": 0.4, "charge": -0.47, "hydrogen_bonds_accepted": 1, "angle_from_the_leaving_atom": 85}, {"atoms": "Si2–O13", "group": "OH", "length_ang": 1.797, "bond_order": 0.52, "charge": -0.86, "hydrogen_bonds_accepted": 1, "angle_from_the_leaving_atom": 94}], "other_changing_bonds": [{"atoms": "O9–H27", "length_ang": 1.298, "bond_order": 0.34}, {"atoms": "O12–H27", "length_ang": 1.139, "bond_order": 0.49}, {"atoms": "O12–H29", "length_ang": 1.093, "bond_order": 0.55}, {"atoms": "O13–H29", "length_ang": 1.376, "bond_order": 0.29}]}, {"point": "intermediate 3", "what": "an adduct", "molecules": "Ge₃Si₂H₁₂O₃F₃⁻ + 2 H₂O", "free_energy_at_25_C_kJ_per_mol": {"ωB97M-V": -23.9, "PBE0-D3(BJ)": -12.8, "r²SCAN-D4": -27.9, "LC-ωPBE-D3(BJ)": -12.8, "ωB97M-V in C-PCM": -35.2}, "energy_without_thermal_terms_by_ωB97M-V_kJ_per_mol": -112.9, "centre": "Si2", "centre's_charge": 1.68, "centre's_neighbours": [{"atoms": "Si2–Si5", "group": "Si(Ge)(Ge)(Ge), which leaves", "length_ang": 2.41, "bond_order": 0.74, "charge": -0.12}, {"atoms": "Si2–F1", "group": "F", "length_ang": 1.696, "bond_order": 0.5, "charge": -0.64, "hydrogen_bonds_accepted": 0, "angle_from_the_leaving_atom": 92}, {"atoms": "Si2–F3", "group": "F", "length_ang": 1.703, "bond_order": 0.5, "charge": -0.61, "hydrogen_bonds_accepted": 1, "angle_from_the_leaving_atom": 174}, {"atoms": "Si2–F4", "group": "F", "length_ang": 1.695, "bond_order": 0.52, "charge": -0.64, "hydrogen_bonds_accepted": 0, "angle_from_the_leaving_atom": 94}, {"atoms": "Si2–O9", "group": "O(O)", "length_ang": 1.773, "bond_order": 0.56, "charge": -0.57, "hydrogen_bonds_accepted": 0, "angle_from_the_leaving_atom": 85}, {"atoms": "Si2–O12", "group": "OH₂", "length_ang": 2.028, "bond_order": 0.32, "charge": -0.71, "hydrogen_bonds_accepted": 0, "angle_from_the_leaving_atom": 91}]}, {"point": "saddle 3", "what": "Between the two ends of its descents, Si2–O12 breaks.", "unstable_mode_per_cm": "54i", "that_mode_mostly_changes": ["Si2–O12"], "free_energy_at_25_C_kJ_per_mol": {"ωB97M-V": -20.5, "PBE0-D3(BJ)": -7.9, "r²SCAN-D4": -22.2, "LC-ωPBE-D3(BJ)": -8.4, "ωB97M-V in C-PCM": -33.9}, "energy_without_thermal_terms_by_ωB97M-V_kJ_per_mol": -103.8, "centre": "Si2", "centre's_charge": 1.68, "centre's_neighbours": [{"atoms": "Si2–Si5", "group": "Si(Ge)(Ge)(Ge), which leaves", "length_ang": 2.383, "bond_order": 0.8, "charge": -0.12}, {"atoms": "Si2–F1", "group": "F", "length_ang": 1.686, "bond_order": 0.52, "charge": -0.63, "hydrogen_bonds_accepted": 0, "angle_from_the_leaving_atom": 91}, {"atoms": "Si2–F3", "group": "F", "length_ang": 1.676, "bond_order": 0.55, "charge": -0.6, "hydrogen_bonds_accepted": 0, "angle_from_the_leaving_atom": 158}, {"atoms": "Si2–F4", "group": "F", "length_ang": 1.653, "bond_order": 0.56, "charge": -0.62, "hydrogen_bonds_accepted": 0, "angle_from_the_leaving_atom": 103}, {"atoms": "Si2–O9", "group": "O(O)", "length_ang": 1.766, "bond_order": 0.57, "charge": -0.54, "hydrogen_bonds_accepted": 1, "angle_from_the_leaving_atom": 85}, {"atoms": "Si2–O12", "group": "OH₂", "length_ang": 2.719, "bond_order": 0.1, "charge": -0.79, "hydrogen_bonds_accepted": 0, "angle_from_the_leaving_atom": 86}]}, "intermediate 1", "saddle 1", "the products' complex"], "barrier_at_25_C_kJ_per_mol": {"ωB97M-V": 60.8, "PBE0-D3(BJ)": 58.4, "r²SCAN-D4": 45.6, "LC-ωPBE-D3(BJ)": 65.0, "ωB97M-V in C-PCM": 59.8}}, "a_third_path": {"mechanism": "oxidation in several steps", "points": ["the reactants' complex", "held point 2", "intermediate 2", {"point": "saddle 4", "what": "Between the two ends of its descents, Si2–O10 forms, Si5–O10 forms, Si2–Si5 breaks, O9–O10 breaks, H23 moves from O10 to O12, H24 moves from O11 to O9 and H29 moves from O12 to O11.", "unstable_mode_per_cm": "521i", "that_mode_mostly_changes": ["O9–O10", "Si5–O10"], "free_energy_at_25_C_kJ_per_mol": {"ωB97M-V": 37.1, "PBE0-D3(BJ)": 32.6, "r²SCAN-D4": -12.5, "LC-ωPBE-D3(BJ)": 64.9, "ωB97M-V in C-PCM": 26.0}, "energy_without_thermal_terms_by_ωB97M-V_kJ_per_mol": -47.5, "centre": "Si2", "centre's_charge": 1.76, "centre's_neighbours": [{"atoms": "Si2–Si5", "group": "Si(Ge)(Ge)(Ge), which leaves", "length_ang": 2.535, "bond_order": 0.55, "charge": -0.13}, {"atoms": "Si2–F1", "group": "F", "length_ang": 1.691, "bond_order": 0.52, "charge": -0.61, "hydrogen_bonds_accepted": 1, "angle_from_the_leaving_atom": 164}, {"atoms": "Si2–F3", "group": "F", "length_ang": 1.695, "bond_order": 0.5, "charge": -0.65, "hydrogen_bonds_accepted": 0, "angle_from_the_leaving_atom": 88}, {"atoms": "Si2–F4", "group": "F", "length_ang": 1.712, "bond_order": 0.49, "charge": -0.65, "hydrogen_bonds_accepted": 0, "angle_from_the_leaving_atom": 91}, {"atoms": "Si2–O10", "group": "OH(O)", "length_ang": 1.886, "bond_order": 0.41, "charge": -0.41, "hydrogen_bonds_accepted": 0, "angle_from_the_leaving_atom": 74}, {"atoms": "Si2–O13", "group": "OH", "length_ang": 1.701, "bond_order": 0.64, "charge": -0.93, "hydrogen_bonds_accepted": 0, "angle_from_the_leaving_atom": 95}], "other_changing_bonds": [{"atoms": "Si5–O10", "length_ang": 2.709, "bond_order": 0.14}, {"atoms": "O9–O10", "length_ang": 1.661, "bond_order": 0.78}, {"atoms": "O10–H23", "length_ang": 1.037, "bond_order": 0.63}, {"atoms": "O12–H23", "length_ang": 1.531, "bond_order": 0.2}]}, "the products' complex"], "barrier_at_25_C_kJ_per_mol": {"ωB97M-V": 82.6, "PBE0-D3(BJ)": 70.7, "r²SCAN-D4": 40.6, "LC-ωPBE-D3(BJ)": 106.8, "ωB97M-V in C-PCM": 78.6}}, "net_reaction": {"about": "That bond's reaction with the neutral reagent, between separate molecules in the continuum with no explicit water, each at 1 mol/L but for water, which is pure. The path's own products may differ from these, as by taking up water. Against eight measured equilibria, ωB97M-V's net reactions are 28 kJ/mol (109%) too favourable for the four in which HF replaces a borate's OH, and 6 (47%) off on average for the rest.", "smiles": "F[Si](F)(F)[Si]([GeH3])([GeH3])[GeH3] + OO >> F[Si](F)(F)O[Si]([GeH3])([GeH3])[GeH3] + O", "free_energy_at_25_C_kJ_per_mol": {"ωB97M-V": -499.3, "PBE0-D3(BJ)": -476.2, "r²SCAN-D4": -491.7, "LC-ωPBE-D3(BJ)": -489.6, "CCSD(T)": -513.3, "ωB97M-V in C-PCM": -504.1}, "energy_without_thermal_terms_by_ωB97M-V_kJ_per_mol": -514.4}, "other_saddles_or_held_points": {"about": "These are the structures' own B3LYP-D4 energies, with no thermal terms, above the reactants' complex. None is on the paths above.", "list": [{"between": ["the products' complex", "intermediate 3"], "is_a_saddle": true, "energy_kJ_per_mol": -48.0, "changing_bonds_ang": ["Si–Si 2.48", "Si–O 2.47", "O–O 1.67"]}, {"between": ["intermediate 1", "an adduct"], "is_a_saddle": true, "energy_kJ_per_mol": -1.6, "changing_bonds_ang": ["O–H 1.23", "O–H 1.18"]}, {"between": ["the reactants' complex", "an adduct"], "is_a_saddle": false, "energy_kJ_per_mol": 10.3, "changing_bonds_ang": ["Si–O 3.77"]}]}, "starts_in_the_search": 7463, "doubts": ["Some of these results are doubtful; see the notes after them."], "series": ["SiF₃ bound to a larger piece of Si or SiGe, in which what changes is the group that leaves", "SiF₃–Si(GeH₃)₃ with each etchant"], "structures_ang": {"the separate cluster": ["F 2.687 0.136 1.768", "Si 1.665 1.084 0.967", "F 1.208 2.179 2.052", "F 2.599 1.904 -0.053", "Si -0.078 -0.048 -0.044", "Ge 0.930 -1.687 -1.472", "Ge -1.331 1.587 -1.268", "Ge -1.358 -1.043 1.720", "H 1.826 -0.998 -2.518", "H -0.186 -2.466 -2.192", "H 1.777 -2.665 -0.636", "H -2.502 0.881 -1.976", "H -0.432 2.263 -2.320", "H -1.886 2.654 -0.306", "H -2.540 -1.808 1.096", "H -0.482 -2.025 2.521", "H -1.898 0.049 2.662"], "the reactants' complex": ["F -2.912 0.923 1.596", "Si -1.560 0.171 1.086", "F -2.048 -1.362 1.204", "F -0.584 0.484 2.323", "Si -1.081 1.060 -1.006", "Ge -2.713 2.766 -1.403", "Ge 1.122 1.992 -0.983", "Ge -1.322 -0.674 -2.639", "O 1.447 -1.646 1.459", "O 0.597 -1.078 0.419", "O 3.533 -2.510 0.089", "O -0.202 -3.173 2.847", "O 2.820 0.449 2.337", "H -2.463 3.408 -2.783", "H -4.137 2.174 -1.387", "H -2.625 3.867 -0.326", "H 1.463 2.503 0.431", "H 1.177 3.188 -1.956", "H 2.174 0.954 -1.410", "H -2.770 -1.201 -2.642", "H -0.364 -1.846 -2.347", "H -0.998 -0.099 -4.032", "H 0.420 -1.836 -0.163", "H 4.109 -1.737 -0.006", "H 2.745 -2.175 0.618", "H -1.077 -2.882 2.552", "H 0.434 -2.591 2.327", "H 2.531 1.199 1.796", "H 2.279 -0.327 2.000"], "held point 1": ["F -0.192 -1.321 -2.836", "Si -1.128 -0.109 -2.348", "F -2.363 -0.140 -3.379", "F -0.311 1.214 -2.763", "Si -1.765 -0.175 -0.120", "Ge -4.128 0.219 -0.127", "Ge -0.631 1.592 1.036", "Ge -1.256 -2.351 0.739", "O 1.654 -0.768 0.105", "O 2.373 -2.011 -0.186", "O 3.906 2.075 0.647", "O 2.679 0.883 -1.588", "O 2.701 0.125 2.286", "H -4.640 0.240 1.327", "H -4.448 1.577 -0.785", "H -4.863 -0.896 -0.897", "H -1.582 2.801 1.154", "H 0.645 2.033 0.306", "H -0.273 1.108 2.454", "H -0.558 -2.214 2.104", "H -2.565 -3.148 0.929", "H -0.352 -3.147 -0.222", "H 1.650 -2.656 -0.278", "H 3.526 1.457 1.313", "H 3.511 1.757 -0.196", "H 1.952 1.399 -1.967", "H 2.231 0.221 -0.947", "H 2.260 -0.261 1.444", "H 1.966 0.497 2.797"], "intermediate 1": ["F 2.443 2.369 1.144", "Si 1.586 1.597 -0.116", "F 1.257 3.048 -0.814", "F 3.001 1.015 -0.729", "Si 0.220 0.540 1.501", "Ge -1.888 -0.258 0.704", "Ge 1.401 -1.313 2.446", "Ge -0.196 2.063 3.297", "O 0.621 0.697 -1.291", "O 0.939 0.943 -2.704", "O -1.526 0.313 -3.621", "O -1.383 -2.327 -2.896", "O 0.971 -2.003 -1.537", "H -2.559 0.762 -0.243", "H -1.754 -1.590 -0.062", "H -2.862 -0.504 1.881", "H 1.566 -2.464 1.427", "H 2.814 -0.896 2.911", "H 0.654 -1.887 3.671", "H -0.728 3.419 2.778", "H -1.253 1.495 4.272", "H 1.085 2.346 4.112", "H -0.542 -2.288 -2.372", "H -2.170 0.743 -3.038", "H 0.044 0.769 -3.102", "H -1.549 -0.644 -3.364", "H -2.070 -2.505 -2.235", "H 0.997 -2.407 -0.656", "H 0.879 -1.034 -1.364"], "saddle 1": ["F 2.132 -0.786 2.863", "Si 0.635 -0.637 2.183", "F -0.049 -0.047 3.550", "F 0.396 -2.261 2.122", "Si -1.357 -0.200 0.773", "Ge -3.216 -1.244 1.877", "Ge -1.157 -1.214 -1.382", "Ge -1.908 2.102 0.483", "O 1.078 0.311 0.888", "O 2.669 0.749 0.665", "O 1.939 2.431 -1.423", "O 2.164 0.268 -3.125", "O 2.913 -1.373 -1.034", "H -2.983 -2.762 2.059", "H -4.531 -1.076 1.076", "H -3.457 -0.646 3.283", "H -0.725 -0.188 -2.455", "H -0.092 -2.336 -1.366", "H -2.480 -1.848 -1.875", "H -1.811 2.877 1.818", "H -0.941 2.787 -0.512", "H -3.340 2.312 -0.064", "H 2.464 1.425 -0.029", "H 1.970 1.704 -2.094", "H 0.994 2.583 -1.265", "H 2.433 -0.383 -2.430", "H 1.261 0.005 -3.363", "H 2.122 -1.907 -0.861", "H 2.876 -0.643 -0.362"], "the products' complex": ["F -0.703 -1.383 -2.603", "Si 0.011 -2.000 -1.179", "F 0.745 -2.714 0.198", "F -0.858 -3.377 -1.385", "Si -0.492 -0.172 1.245", "Ge -0.867 -1.866 2.900", "Ge 1.699 0.760 1.523", "Ge -2.122 1.563 1.482", "O -2.030 1.075 -2.641", "O -0.668 -0.787 -0.284", "O 0.145 2.573 -1.740", "O 1.512 -1.801 -1.901", "O 2.238 0.863 -2.254", "H -1.473 -1.262 4.188", "H 0.432 -2.597 3.302", "H -1.860 -2.923 2.365", "H 1.992 0.996 3.022", "H 2.784 -0.191 0.973", "H 1.849 2.117 0.801", "H -1.815 2.771 0.571", "H -2.145 2.070 2.941", "H -3.540 1.056 1.135", "H 0.903 1.953 -1.884", "H 0.082 2.668 -0.778", "H -1.299 1.646 -2.311", "H 2.242 -2.133 -1.356", "H 1.981 -0.084 -2.163", "H -1.646 0.178 -2.606", "H 2.902 1.001 -1.561"], "held point 2": ["F -0.335 -1.959 0.011", "Si -1.115 -0.795 -0.784", "F -1.950 -0.006 0.340", "F -2.253 -1.603 -1.586", "Si 0.190 0.526 -2.168", "Ge -0.488 2.787 -1.770", "Ge -0.360 -0.152 -4.399", "Ge 2.503 0.113 -1.694", "O 0.054 -0.831 3.093", "O 0.791 -2.049 2.754", "O 0.779 -0.269 5.553", "O -2.477 -1.519 3.005", "O 1.003 0.821 1.277", "H 0.323 3.719 -2.691", "H -0.239 3.182 -0.303", "H -1.987 2.944 -2.089", "H 0.475 0.676 -5.395", "H -0.036 -1.645 -4.597", "H -1.857 0.079 -4.684", "H 3.236 -0.120 -3.032", "H 2.668 -1.139 -0.815", "H 3.133 1.328 -0.991", "H 0.539 -2.194 1.826", "H 0.207 -0.800 6.127", "H 0.495 -0.508 4.614", "H -2.800 -1.142 2.174", "H -1.502 -1.252 3.035", "H 0.398 1.572 1.194", "H 0.604 0.234 1.993"], "intermediate 2": ["F -1.278 0.779 -0.954", "Si -0.537 1.439 0.478", "F -1.013 2.934 -0.025", "F 0.137 2.151 1.896", "Si 1.557 0.558 -0.101", "Ge 2.915 2.315 -0.988", "Ge 2.641 -0.286 1.854", "Ge 1.471 -1.213 -1.702", "O -2.304 -1.455 -2.065", "O -3.200 -1.963 -1.056", "O -1.478 -2.192 0.978", "O -1.659 0.573 1.397", "O -4.282 0.251 0.379", "H 3.041 3.477 0.022", "H 4.340 1.817 -1.316", "H 2.308 2.888 -2.288", "H 3.943 -1.039 1.500", "H 3.009 0.844 2.841", "H 1.721 -1.278 2.602", "H 0.745 -0.797 -2.999", "H 0.744 -2.452 -1.133", "H 2.899 -1.664 -2.090", "H -3.418 0.455 0.793", "H -2.579 -2.190 -0.304", "H -0.592 -2.338 0.610", "H -1.594 0.741 2.350", "H -1.967 -0.615 -1.671", "H -1.506 -1.231 1.189", "H -4.063 -0.508 -0.199"], "saddle 2": ["F 1.073 -2.069 -1.306", "Si 0.535 -1.629 0.239", "F 1.424 -2.879 1.011", "F -0.790 -2.713 0.138", "Si -0.924 0.153 -0.508", "Ge -3.218 -0.252 0.032", "Ge -0.935 0.421 -2.889", "Ge -0.488 2.355 0.324", "O -0.073 -1.139 2.023", "O -0.083 -2.212 3.005", "O 2.788 1.008 -1.653", "O 1.643 0.413 2.678", "O 1.953 -0.553 0.481", "H -4.156 0.931 -0.323", "H -3.418 -0.526 1.544", "H -3.780 -1.488 -0.714", "H 0.441 0.876 -3.447", "H -1.271 -0.903 -3.619", "H -1.958 1.472 -3.389", "H -1.475 3.415 -0.226", "H 0.934 2.855 -0.030", "H -0.597 2.424 1.870", "H 0.591 -2.817 2.627", "H 3.482 0.536 -2.139", "H 2.066 1.102 -2.297", "H 1.340 1.337 2.670", "H 0.736 -0.260 2.531", "H 2.201 -0.005 -0.299", "H 1.957 0.147 1.665"], "intermediate 3": ["F -1.700 -1.858 1.468", "Si -0.210 -1.649 0.685", "F -0.252 -3.257 0.124", "F 0.677 -2.121 2.050", "Si -0.151 0.696 1.239", "Ge -2.178 1.852 0.705", "Ge 1.584 2.020 0.263", "Ge 0.116 0.975 3.600", "O 1.188 -1.280 -0.342", "O 1.810 -2.382 -1.111", "O -0.497 0.391 -2.756", "O -1.368 -1.283 -0.938", "O 1.522 -1.233 -3.584", "H -2.411 1.959 -0.822", "H -2.198 3.298 1.257", "H -3.420 1.136 1.291", "H 1.461 2.104 -1.280", "H 2.993 1.454 0.562", "H 1.577 3.484 0.774", "H -0.025 2.450 4.054", "H -0.934 0.164 4.397", "H 1.507 0.496 4.085", "H 1.193 -3.125 -0.939", "H 0.248 -0.151 -3.127", "H -0.066 1.155 -2.340", "H -1.049 -0.595 -1.606", "H -2.292 -1.076 -0.725", "H 1.232 -1.886 -4.239", "H 1.644 -1.742 -2.746"], "saddle 3": ["F -0.519 -1.882 2.196", "Si 0.506 -1.676 0.873", "F 0.127 -3.229 0.370", "F 1.911 -2.026 1.671", "Si 0.333 0.692 1.079", "Ge -1.623 1.760 0.224", "Ge 2.221 1.859 0.189", "Ge 0.339 1.186 3.423", "O 1.187 -1.332 -0.720", "O 1.761 -2.443 -1.497", "O -2.019 -0.953 -2.984", "O -1.954 -1.549 -0.280", "O 0.469 0.144 -2.895", "H -1.800 1.567 -1.296", "H -1.540 3.285 0.481", "H -2.907 1.256 0.919", "H 3.543 1.141 0.550", "H 2.319 3.297 0.756", "H 2.178 1.987 -1.350", "H 0.505 2.701 3.695", "H -0.975 0.744 4.109", "H 1.497 0.467 4.155", "H 1.141 -3.171 -1.298", "H -1.149 -0.479 -3.030", "H -2.687 -0.267 -3.134", "H -2.096 -2.505 -0.234", "H -1.984 -1.343 -1.245", "H 0.477 1.085 -2.665", "H 0.737 -0.316 -2.063"], "saddle 4": ["F 2.250 1.433 1.843", "Si 0.878 1.365 0.856", "F 1.734 2.130 -0.390", "F 0.049 0.486 2.069", "Si -0.854 0.681 -0.863", "Ge -1.521 2.756 -1.862", "Ge -2.820 -0.172 0.201", "Ge -0.343 -0.732 -2.723", "O 2.932 -0.885 0.654", "O 1.477 -0.272 0.135", "O 2.306 -2.986 2.371", "O 0.217 -2.422 0.732", "O 0.111 2.826 1.271", "H -2.486 2.528 -3.053", "H -2.256 3.667 -0.852", "H -0.313 3.551 -2.407", "H -3.998 -0.369 -0.784", "H -3.310 0.796 1.304", "H -2.582 -1.541 0.885", "H -1.469 -0.724 -3.787", "H 0.946 -0.256 -3.434", "H -0.118 -2.205 -2.316", "H 0.907 -1.096 0.402", "H 2.669 -2.267 1.803", "H 2.819 -3.776 2.142", "H 3.147 -0.135 1.247", "H -0.647 -2.299 1.158", "H -0.542 2.715 1.975", "H 0.817 -2.797 1.422"]}, "notes_on_the_results": {"doubts": ["Another path's highest level is nearly as low, and its barrier differs by over 10 kJ/mol. Which of the two is taken is uncertain.", "The highest point of the climb is held point 1, and no saddle, so the barrier is only a rough one."]}, "run_times": ["search by a learned potential (OrbMol-v2) plus a model of solvation (29 atoms): 1,071 s on 32 vCPUs (Intel Xeon).", "convergence of saddles, with the descents to their ends, by B3LYP-D4 in C-PCM water, in PySCF, 9 runs (29 atoms): 595 to 2,221 s each on 16 vCPUs (AMD EPYC, Intel Xeon).", "relaxation of the lowest candidates by B3LYP-D4 in C-PCM water, in PySCF, 5 runs (29 atoms): 499 to 1,269 s each on 16 vCPUs (AMD EPYC, Intel Xeon).", "vibrations by B3LYP-D4 in C-PCM water, in PySCF, 11 runs (29 atoms): 1,296 to 2,180 s each on 32 vCPUs (AMD EPYC, Intel Xeon).", "def2-TZVPD single points in PySCF, in four functionals in SMD water, and in ωB97M-V also in C-PCM and a vacuum, 13 runs (29 atoms): 790 to 1,394 s each on 8 vCPUs (AMD EPYC, Intel Xeon).", "search by a learned potential (OrbMol-v2) plus a model of solvation, 3 runs (12 to 18 atoms): 53 to 329 s each on 16 vCPUs (AMD EPYC).", "relaxation of the lowest candidates by B3LYP-D4 in C-PCM water, in PySCF, 2 runs (17 to 18 atoms): 236 to 802 s each on 8 vCPUs (AMD EPYC, Intel Xeon).", "vibrations by B3LYP-D4 in C-PCM water, in PySCF, 2 runs (17 to 18 atoms): 443 to 589 s each on 16 vCPUs (AMD EPYC).", "relaxation of the lowest candidates by B3LYP-D4 in C-PCM water, in PySCF, 3 runs (3 to 12 atoms): 17 to 139 s each on 4 vCPUs (AMD EPYC).", "vibrations by B3LYP-D4 in C-PCM water, in PySCF, 3 runs (3 to 12 atoms): 7 to 170 s each on 4 vCPUs (AMD EPYC).", "search by a learned potential (OrbMol-v2) plus a model of solvation, 2 runs (3 to 4 atoms): 10 to 60 s each on 4 vCPUs (AMD EPYC).", "def2-TZVPD single points in PySCF, in four functionals in SMD water, and in ωB97M-V also in C-PCM and a vacuum, 5 runs (3 to 18 atoms): 18 to 489 s each on 4 vCPUs (AMD EPYC, Intel Xeon)."]}